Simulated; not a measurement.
{"material": "amorphous P₀.₇Ti₀.₃O₂.₃₅ on 4H-SiC", "family": "amorphous insulators on GaN and silicon carbide", "design": {"channel": "4H-SiC", "host": "P", "guest": "Ti", "share": 0.3, "nitrogen": 0}, "what": "one periodic stack of amorphous P₀.₇Ti₀.₃O₂.₃₅ and 4H-SiC(0001), with two interfaces", "formula": "Ti9C120H24O85P22Si120", "method": "Quenched from the melt with the learned potential PET-MAD, and partly relaxed in r²SCAN with the channel's inner planes held. The barriers use this stack's line-up, HSE06 edges for the channel, and dielectric-dependent PBE0 edges for the vibrating glass. The channel is two mirrored halves, whose backs are capped with hydrogen and face each other across a gap.", "check_against_measurements": {"summary": "Barriers for holes were compared with 18 photoemission values from three groups, mostly of simple oxides on GaN. A change of insulator within one group's values was 0.63 eV off, against 1.03 eV for predicting no change, but among the metal oxides alone it was hardly better than predicting no change. Barriers for electrons failed the same check (1.6 eV off, no better than no change), and oxynitrides, the interface's own dipole and the other properties are unchecked.", "properties": {"barrier for holes": {"bar": "missed, with an error in a change of 0.63 eV, where 0.5 was allowed and predicting no change gives 1.03", "least_change_taken_as_resolved": "0.65 eV"}}, "failed": {"barrier for electrons": "an error in a change of 1.63 eV, against a bar of 0.50 and 1.60 for predicting no change"}}, "known_limit": "Against 12 measured cases on GaN and SiC, ten of this method's conduction edges were within about 0.8 eV, as often high as low. MgO's was about 3 eV too low, and that of an oxide of Al and Ti 1.5 eV too high. So a change in the barrier for electrons between insulators was no better than predicting none.", "caveats": ["By our own rule, a cell is partly crystallised if its cations' strongest Bragg peak is over half a perfect crystal's. Glassy ones have 0.15 to 0.4 of it, and some lie between.", "The hybrid's gaps of these glasses can miss those of real films by about 2 eV either way. Silica's is 9.9 eV against a measured 8.9 (Afanas'ev and Stesmans, 2000), and MgO's barriers on GaN are 2.3 eV for holes and 0.1 for electrons, against a measured 1.2 and 2.8 (Supardan and colleagues, 2019)."], "quench_ps": 14.1, "partly_crystallised": false, "strongest_bragg_peak_of_the_cations": 0.279, "barriers_ev": {"electrons": 2.035, "holes": 1.015}, "r2scan_gap_at_one_k_point_ev": 1.618, "largest_force_left_ev_angstrom": 0.155, "structure_from_learned_potential": {"lattice_angstrom": [[9.228, 5.328, 0.0], [-9.228, 5.328, 0.0], [0.0, 0.0, 50.631]], "sites_fractional": [["Si", 0.9949, 0.4996, 0.5408], ["Si", 0.1708, 0.8341, 0.5413], ["Si", 0.0007, 0.0031, 0.5395], ["Si", 0.1694, 0.3355, 0.541], ["Si", 0.3347, 0.6698, 0.5408], ["Si", 0.3328, 0.1707, 0.5423], ["Si", 0.4962, 0.499, 0.5422], ["Si", 0.6719, 0.8375, 0.5407], ["Si", 0.4976, 0.9993, 0.5404], ["Si", 0.6691, 0.3387, 0.5409], ["Si", 0.833, 0.6624, 0.5411], ["Si", 0.8353, 0.1647, 0.5411], ["C", 0.1657, 0.6659, 0.529], ["C", 0.3329, 0.0027, 0.5289], ["C", 0.1671, 0.1674, 0.5283], ["C", 0.334, 0.5041, 0.5286], ["C", 0.5032, 0.835, 0.5287], ["C", 0.5004, 0.3345, 0.5291], ["C", 0.6669, 0.6673, 0.5302], ["C", 0.8341, 0.0011, 0.5272], ["C", 0.6674, 0.1674, 0.5305], ["C", 0.8328, 0.5005, 0.527], ["C", 0.0016, 0.8332, 0.5303], ["C", 0.9992, 0.3336, 0.5297], ["Si", 0.1662, 0.6662, 0.4915], ["Si", 0.333, 0.0008, 0.4915], ["Si", 0.167, 0.1669, 0.4913], ["Si", 0.3335, 0.5009, 0.4915], ["Si", 0.5007, 0.8334, 0.4913], ["Si", 0.4999, 0.3336, 0.4918], ["Si", 0.6663, 0.6663, 0.4919], ["Si", 0.8333, 0.0004, 0.4907], ["Si", 0.6668, 0.1668, 0.4918], ["Si", 0.833, 0.5001, 0.4907], ["Si", 0.0006, 0.8331, 0.4918], ["Si", 0.9997, 0.3332, 0.4917], ["C", 0.1667, 0.5, 0.4792], ["C", 0.3333, 0.8333, 0.4792], ["C", 0.1667, 1.0, 0.4792], ["C", 0.3333, 0.3333, 0.4792], ["C", 0.5, 0.6667, 0.4792], ["C", 0.5, 0.1667, 0.4792], ["C", 0.6667, 0.5, 0.4792], ["C", 0.8333, 0.8333, 0.4792], ["C", 0.6667, 1.0, 0.4792], ["C", 0.8333, 0.3333, 0.4792], ["C", 0.0, 0.6667, 0.4792], ["C", 0.0, 0.1667, 0.4792], ["Si", 0.1667, 0.5, 0.4418], ["Si", 0.3333, 0.8333, 0.4418], ["Si", 0.1667, 1.0, 0.4418], ["Si", 0.3333, 0.3333, 0.4418], ["Si", 0.5, 0.6667, 0.4418], ["Si", 0.5, 0.1667, 0.4418], ["Si", 0.6667, 0.5, 0.4418], ["Si", 0.8333, 0.8333, 0.4418], ["Si", 0.6667, 1.0, 0.4418], ["Si", 0.8333, 0.3333, 0.4418], ["Si", 0.0, 0.6667, 0.4418], ["Si", 0.0, 0.1667, 0.4418], ["C", 0.1667, 0.6667, 0.4293], ["C", 0.3333, 0.0, 0.4293], ["C", 0.1667, 0.1667, 0.4293], ["C", 0.3333, 0.5, 0.4293], ["C", 0.5, 0.8333, 0.4293], ["C", 0.5, 0.3333, 0.4293], ["C", 0.6667, 0.6667, 0.4293], ["C", 0.8333, 0.0, 0.4293], ["C", 0.6667, 0.1667, 0.4293], ["C", 0.8333, 0.5, 0.4293], ["C", 0.0, 0.8333, 0.4293], ["C", 0.0, 0.3333, 0.4293], ["Si", 0.1667, 0.6667, 0.3921], ["Si", 0.3333, 0.0, 0.3921], ["Si", 0.1667, 0.1667, 0.3921], ["Si", 0.3333, 0.5, 0.3921], ["Si", 0.5, 0.8333, 0.3921], ["Si", 0.5, 0.3333, 0.3921], ["Si", 0.6667, 0.6667, 0.3921], ["Si", 0.8333, 0.0, 0.3921], ["Si", 0.6667, 0.1667, 0.3921], ["Si", 0.8333, 0.5, 0.3921], ["Si", 0.0, 0.8333, 0.3921], ["Si", 0.0, 0.3333, 0.3921], ["C", 1.0, 0.5, 0.3797], ["C", 0.1667, 0.8333, 0.3797], ["C", 0.0, 0.0, 0.3797], ["C", 0.1667, 0.3333, 0.3797], ["C", 0.3333, 0.6667, 0.3797], ["C", 0.3333, 0.1667, 0.3797], ["C", 0.5, 0.5, 0.3797], ["C", 0.6667, 0.8333, 0.3797], ["C", 0.5, 1.0, 0.3797], ["C", 0.6667, 0.3333, 0.3797], ["C", 0.8333, 0.6667, 0.3797], ["C", 0.8333, 0.1667, 0.3797], ["Si", 1.0, 0.5, 0.3423], ["Si", 0.1667, 0.8333, 0.3423], ["Si", 0.0, 0.0, 0.3423], ["Si", 0.1667, 0.3333, 0.3423], ["Si", 0.3333, 0.6667, 0.3423], ["Si", 0.3333, 0.1667, 0.3423], ["Si", 0.5, 0.5, 0.3423], ["Si", 0.6667, 0.8333, 0.3423], ["Si", 0.5, 1.0, 0.3423], ["Si", 0.6667, 0.3333, 0.3423], ["Si", 0.8333, 0.6667, 0.3423], ["Si", 0.8333, 0.1667, 0.3423], ["C", 0.1667, 0.6667, 0.3299], ["C", 0.3333, 0.0, 0.3299], ["C", 0.1667, 0.1667, 0.3299], ["C", 0.3333, 0.5, 0.3299], ["C", 0.5, 0.8333, 0.3299], ["C", 0.5, 0.3333, 0.3299], ["C", 0.6667, 0.6667, 0.3299], ["C", 0.8333, 0.0, 0.3299], ["C", 0.6667, 0.1667, 0.3299], ["C", 0.8333, 0.5, 0.3299], ["C", 0.0, 0.8333, 0.3299], ["C", 0.0, 0.3333, 0.3299], ["H", 0.1667, 0.6667, 0.3087], ["H", 0.3333, 0.0, 0.3087], ["H", 0.1667, 0.1667, 0.3087], ["H", 0.3333, 0.5, 0.3087], ["H", 0.5, 0.8333, 0.3087], ["H", 0.5, 0.3333, 0.3087], ["H", 0.6667, 0.6667, 0.3087], ["H", 0.8333, 0.0, 0.3087], ["H", 0.6667, 0.1667, 0.3087], ["H", 0.8333, 0.5, 0.3087], ["H", 0.0, 0.8333, 0.3087], ["H", 0.0, 0.3333, 0.3087], ["Si", 0.9946, 0.5015, 0.0003], ["Si", 0.167, 0.8373, 0.9993], ["Si", 0.991, 0.9988, 0.9997], ["Si", 0.1702, 0.3417, 0.9976], ["Si", 0.3326, 0.6682, 0.0015], ["Si", 0.3311, 0.165, 0.9994], ["Si", 0.4938, 0.5021, 0.999], ["Si", 0.6632, 0.8343, 0.0033], ["Si", 0.4955, 0.0005, 0.9995], ["Si", 0.6661, 0.3373, 0.0008], ["Si", 0.8301, 0.6658, 0.0018], ["Si", 0.8302, 0.1626, 0.0002], ["C", 0.1627, 0.6675, 0.0116], ["C", 0.3315, 0.0006, 0.013], ["C", 0.1627, 0.1677, 0.0101], ["C", 0.3313, 0.5014, 0.0134], ["C", 0.4975, 0.8365, 0.0132], ["C", 0.4975, 0.3349, 0.0113], ["C", 0.6636, 0.6659, 0.0126], ["C", 0.8312, 0.0011, 0.0143], ["C", 0.6651, 0.168, 0.0112], ["C", 0.831, 0.5007, 0.014], ["C", 0.9981, 0.835, 0.0115], ["C", 0.9976, 0.3339, 0.0104], ["Si", 0.1658, 0.6668, 0.0496], ["Si", 0.3331, 1.0, 0.0498], ["Si", 0.166, 0.1671, 0.0488], ["Si", 0.3329, 0.4998, 0.0499], ["Si", 0.4992, 0.8341, 0.0502], ["Si", 0.4993, 0.3336, 0.0493], ["Si", 0.6657, 0.6659, 0.0501], ["Si", 0.8336, 0.0007, 0.0507], ["Si", 0.6663, 0.1667, 0.0495], ["Si", 0.833, 0.4999, 0.0506], ["Si", 0.0002, 0.8342, 0.0496], ["Si", 0.0, 0.3335, 0.0491], ["C", 0.1667, 0.5, 0.0621], ["C", 0.3333, 0.8333, 0.0621], ["C", 0.1667, 1.0, 0.0621], ["C", 0.3333, 0.3333, 0.0621], ["C", 0.5, 0.6667, 0.0621], ["C", 0.5, 0.1667, 0.0621], ["C", 0.6667, 0.5, 0.0621], ["C", 0.8333, 0.8333, 0.0621], ["C", 0.6667, 1.0, 0.0621], ["C", 0.8333, 0.3333, 0.0621], ["C", 0.0, 0.6667, 0.0621], ["C", 0.0, 0.1667, 0.0621], ["Si", 0.1667, 0.5, 0.0995], ["Si", 0.3333, 0.8333, 0.0995], ["Si", 0.1667, 1.0, 0.0995], ["Si", 0.3333, 0.3333, 0.0995], ["Si", 0.5, 0.6667, 0.0995], ["Si", 0.5, 0.1667, 0.0995], ["Si", 0.6667, 0.5, 0.0995], ["Si", 0.8333, 0.8333, 0.0995], ["Si", 0.6667, 1.0, 0.0995], ["Si", 0.8333, 0.3333, 0.0995], ["Si", 0.0, 0.6667, 0.0995], ["Si", 0.0, 0.1667, 0.0995], ["C", 0.1667, 0.6667, 0.1119], ["C", 0.3333, 0.0, 0.1119], ["C", 0.1667, 0.1667, 0.1119], ["C", 0.3333, 0.5, 0.1119], ["C", 0.5, 0.8333, 0.1119], ["C", 0.5, 0.3333, 0.1119], ["C", 0.6667, 0.6667, 0.1119], ["C", 0.8333, 0.0, 0.1119], ["C", 0.6667, 0.1667, 0.1119], ["C", 0.8333, 0.5, 0.1119], ["C", 0.0, 0.8333, 0.1119], ["C", 0.0, 0.3333, 0.1119], ["Si", 0.1667, 0.6667, 0.1492], ["Si", 0.3333, 0.0, 0.1492], ["Si", 0.1667, 0.1667, 0.1492], ["Si", 0.3333, 0.5, 0.1492], ["Si", 0.5, 0.8333, 0.1492], ["Si", 0.5, 0.3333, 0.1492], ["Si", 0.6667, 0.6667, 0.1492], ["Si", 0.8333, 0.0, 0.1492], ["Si", 0.6667, 0.1667, 0.1492], ["Si", 0.8333, 0.5, 0.1492], ["Si", 0.0, 0.8333, 0.1492], ["Si", 0.0, 0.3333, 0.1492], ["C", 1.0, 0.5, 0.1615], ["C", 0.1667, 0.8333, 0.1615], ["C", 0.0, 0.0, 0.1615], ["C", 0.1667, 0.3333, 0.1615], ["C", 0.3333, 0.6667, 0.1615], ["C", 0.3333, 0.1667, 0.1615], ["C", 0.5, 0.5, 0.1615], ["C", 0.6667, 0.8333, 0.1615], ["C", 0.5, 1.0, 0.1615], ["C", 0.6667, 0.3333, 0.1615], ["C", 0.8333, 0.6667, 0.1615], ["C", 0.8333, 0.1667, 0.1615], ["Si", 1.0, 0.5, 0.1989], ["Si", 0.1667, 0.8333, 0.1989], ["Si", 0.0, 0.0, 0.1989], ["Si", 0.1667, 0.3333, 0.1989], ["Si", 0.3333, 0.6667, 0.1989], ["Si", 0.3333, 0.1667, 0.1989], ["Si", 0.5, 0.5, 0.1989], ["Si", 0.6667, 0.8333, 0.1989], ["Si", 0.5, 1.0, 0.1989], ["Si", 0.6667, 0.3333, 0.1989], ["Si", 0.8333, 0.6667, 0.1989], ["Si", 0.8333, 0.1667, 0.1989], ["C", 0.1667, 0.6667, 0.2114], ["C", 0.3333, 0.0, 0.2114], ["C", 0.1667, 0.1667, 0.2114], ["C", 0.3333, 0.5, 0.2114], ["C", 0.5, 0.8333, 0.2114], ["C", 0.5, 0.3333, 0.2114], ["C", 0.6667, 0.6667, 0.2114], ["C", 0.8333, 0.0, 0.2114], ["C", 0.6667, 0.1667, 0.2114], ["C", 0.8333, 0.5, 0.2114], ["C", 0.0, 0.8333, 0.2114], ["C", 0.0, 0.3333, 0.2114], ["H", 0.1667, 0.6667, 0.2325], ["H", 0.3333, 0.0, 0.2325], ["H", 0.1667, 0.1667, 0.2325], ["H", 0.3333, 0.5, 0.2325], ["H", 0.5, 0.8333, 0.2325], ["H", 0.5, 0.3333, 0.2325], ["H", 0.6667, 0.6667, 0.2325], ["H", 0.8333, 0.0, 0.2325], ["H", 0.6667, 0.1667, 0.2325], ["H", 0.8333, 0.5, 0.2325], ["H", 0.0, 0.8333, 0.2325], ["H", 0.0, 0.3333, 0.2325], ["Ti", 0.536, 0.8409, 0.9083], ["O", 0.0751, 0.7125, 0.916], ["O", 0.4877, 0.6696, 0.9237], ["O", 0.6291, 0.029, 0.6195], ["P", 0.1953, 0.4749, 0.6317], ["P", 0.8111, 0.1326, 0.8789], ["O", 0.1438, 0.0559, 0.8768], ["O", 0.4852, 0.0029, 0.967], ["O", 0.3547, 0.8535, 0.6149], ["O", 0.4756, 0.4871, 0.5737], ["O", 0.7604, 0.9489, 0.9282], ["O", 0.9652, 0.666, 0.8678], ["O", 0.372, 0.5691, 0.6393], ["O", 0.6485, 0.0073, 0.6965], ["P", 0.0157, 0.03, 0.8954], ["O", 0.1892, 0.6531, 0.8794], ["O", 0.4628, 0.4059, 0.6234], ["O", 0.1062, 0.2369, 0.7029], ["O", 0.9767, 0.0038, 0.5719], ["P", 0.8047, 0.9796, 0.9561], ["O", 0.1915, 0.3743, 0.9662], ["O", 0.9638, 0.506, 0.9673], ["O", 0.8473, 0.2295, 0.7209], ["O", 0.8993, 0.439, 0.7821], ["O", 0.629, 0.8354, 0.6603], ["O", 0.3666, 0.9794, 0.8655], ["O", 0.5898, 0.58, 0.6599], ["P", 0.8311, 0.499, 0.587], ["O", 0.4314, 0.7541, 0.6959], ["P", 0.8264, 0.5072, 0.9563], ["Ti", 0.3765, 0.8184, 0.85], ["O", 0.4428, 0.1157, 0.6306], ["O", 0.1199, 0.4283, 0.6582], ["O", 0.3428, 0.6754, 0.9695], ["O", 0.4656, 0.7799, 0.8769], ["O", 0.6544, 0.4971, 0.8407], ["P", 0.7749, 0.1678, 0.693], ["O", 0.9088, 0.0559, 0.8774], ["O", 0.8856, 0.2796, 0.8892], ["O", 0.8285, 0.498, 0.6154], ["O", 0.4706, 0.9742, 0.5726], ["O", 0.6932, 0.367, 0.9678], ["O", 0.6276, 0.4348, 0.7931], ["P", 0.3524, 0.4966, 0.8396], ["P", 0.5311, 0.8712, 0.6793], ["O", 0.0149, 0.0464, 0.6555], ["O", 0.8738, 0.1862, 0.6713], ["P", 0.611, 0.5302, 0.8125], ["O", 0.3354, 0.149, 0.9674], ["O", 0.1988, 0.8311, 0.5741], ["O", 0.0446, 0.9056, 0.6164], ["O", 0.2197, 0.3603, 0.8436], ["O", 0.8271, 0.6422, 0.969], ["O", 0.3437, 0.7043, 0.5734], ["P", 0.8433, 0.0019, 0.5851], ["O", 0.0626, 0.1141, 0.9198], ["Ti", 0.3296, 0.336, 0.5943], ["Ti", 0.8934, 0.6743, 0.8992], ["Ti", 0.1067, 0.2491, 0.6715], ["O", 0.9437, 0.8866, 0.8242], ["O", 0.3433, 0.8221, 0.9182], ["O", 0.5296, 0.9428, 0.8286], ["O", 0.8802, 0.4974, 0.7202], ["O", 0.965, 0.4972, 0.5727], ["O", 0.9443, 0.98, 0.9671], ["O", 0.7559, 0.9561, 0.8107], ["O", 0.7761, 0.1293, 0.8474], ["O", 0.8333, 0.6365, 0.5732], ["O", 0.6866, 0.5582, 0.8883], ["Ti", 0.3372, 0.1078, 0.8814], ["P", 0.6897, 0.0464, 0.8222], ["O", 0.1622, 0.5593, 0.6132], ["O", 0.6744, 0.2827, 0.7454], ["P", 0.4349, 0.4691, 0.6485], ["P", 0.5728, 0.4704, 0.8683], ["O", 0.3573, 0.6379, 0.8342], ["O", 0.3288, 0.1857, 0.5742], ["P", 0.3383, 0.837, 0.5856], ["O", 0.8203, 0.1255, 0.9675], ["O", 0.815, 0.7898, 0.6432], ["P", 0.4957, 0.0135, 0.6309], ["O", 0.6944, 0.3638, 0.573], ["O", 0.6643, 0.0273, 0.8912], ["O", 0.1927, 0.3346, 0.6202], ["O", 0.1792, 0.8536, 0.967], ["O", 0.481, 0.5123, 0.9674], ["O", 0.6745, 0.8513, 0.971], ["O", 0.8167, 0.5167, 0.9273], ["Ti", 0.3444, 0.5436, 0.9476], ["O", 0.9289, 0.8582, 0.9001], ["O", 0.465, 0.5271, 0.8643], ["Ti", 0.3336, 0.0019, 0.9487], ["P", 0.7909, 0.8401, 0.8271], ["O", 0.1845, 0.3368, 0.5721], ["P", 0.9554, 0.9372, 0.6338], ["Ti", 0.7306, 0.3276, 0.7818], ["O", 0.6981, 0.2642, 0.6942], ["P", 0.7822, 0.3432, 0.7222], ["O", 0.8386, 0.1369, 0.5742], ["O", 0.8624, 0.0002, 0.6145], ["O", 0.6994, 0.6918, 0.8062], ["O", 0.3366, 0.359, 0.668], ["O", 0.6994, 0.1552, 0.8023], ["O", 0.7024, 0.7972, 0.8513], ["P", 0.0714, 0.6228, 0.8543], ["O", 0.7648, 0.7619, 0.6936], ["O", 0.1824, 0.7496, 0.8374], ["O", 0.1931, 0.5528, 0.9242], ["O", 0.9984, 0.4769, 0.8439], ["P", 0.7049, 0.7425, 0.6675], ["O", 0.4875, 0.308, 0.8733], ["O", 0.4649, 0.9373, 0.66], ["P", 0.1978, 0.6808, 0.9106], ["O", 0.353, 0.0811, 0.9156], ["O", 0.4469, 0.4816, 0.8153], ["O", 0.7039, 0.8661, 0.5738]]}, "structure_after_r2scan": {"lattice_angstrom": [[9.228, 5.328, 0.0], [-9.228, 5.328, 0.0], [0.0, 0.0, 50.631]], "sites_fractional": [["Si", 0.9951, 0.499, 0.5411], ["Si", 0.1706, 0.8329, 0.5414], ["Si", 0.0008, 0.0023, 0.5394], ["Si", 0.1698, 0.3344, 0.5414], ["Si", 0.3335, 0.6669, 0.5406], ["Si", 0.3331, 0.1687, 0.542], ["Si", 0.4966, 0.4977, 0.5421], ["Si", 0.6712, 0.835, 0.5405], ["Si", 0.4976, 0.9975, 0.5407], ["Si", 0.6692, 0.3368, 0.541], ["Si", 0.8316, 0.6605, 0.5411], ["Si", 0.8343, 0.1626, 0.5417], ["C", 0.1653, 0.6646, 0.5289], ["C", 0.3334, 0.0012, 0.5289], ["C", 0.1672, 0.1665, 0.5282], ["C", 0.3339, 0.5025, 0.5285], ["C", 0.5026, 0.8333, 0.5288], ["C", 0.501, 0.3332, 0.5291], ["C", 0.6666, 0.6658, 0.5298], ["C", 0.8337, 0.0, 0.5272], ["C", 0.667, 0.1654, 0.5306], ["C", 0.8329, 0.499, 0.527], ["C", 0.0012, 0.8321, 0.5305], ["C", 0.9989, 0.3322, 0.5302], ["Si", 0.166, 0.6658, 0.4916], ["Si", 0.3331, 0.0006, 0.4917], ["Si", 0.1671, 0.1668, 0.4915], ["Si", 0.3334, 0.5006, 0.4916], ["Si", 0.5007, 0.833, 0.4915], ["Si", 0.5001, 0.3333, 0.4919], ["Si", 0.6662, 0.666, 0.4919], ["Si", 0.8333, 0.0004, 0.4908], ["Si", 0.6667, 0.1664, 0.492], ["Si", 0.833, 0.4998, 0.4909], ["Si", 0.0006, 0.8328, 0.4919], ["Si", 0.9996, 0.3329, 0.4921], ["C", 0.1667, 0.5, 0.4792], ["C", 0.3333, 0.8333, 0.4792], ["C", 0.1667, 1.0, 0.4792], ["C", 0.3333, 0.3333, 0.4792], ["C", 0.5, 0.6667, 0.4792], ["C", 0.5, 0.1667, 0.4792], ["C", 0.6667, 0.5, 0.4792], ["C", 0.8333, 0.8333, 0.4792], ["C", 0.6667, 1.0, 0.4792], ["C", 0.8333, 0.3333, 0.4792], ["C", 0.0, 0.6667, 0.4792], ["C", 0.0, 0.1667, 0.4792], ["Si", 0.1667, 0.5, 0.4418], ["Si", 0.3333, 0.8333, 0.4418], ["Si", 0.1667, 1.0, 0.4418], ["Si", 0.3333, 0.3333, 0.4418], ["Si", 0.5, 0.6667, 0.4418], ["Si", 0.5, 0.1667, 0.4418], ["Si", 0.6667, 0.5, 0.4418], ["Si", 0.8333, 0.8333, 0.4418], ["Si", 0.6667, 1.0, 0.4418], ["Si", 0.8333, 0.3333, 0.4418], ["Si", 0.0, 0.6667, 0.4418], ["Si", 0.0, 0.1667, 0.4418], ["C", 0.1667, 0.6667, 0.4293], ["C", 0.3333, 0.0, 0.4293], ["C", 0.1667, 0.1667, 0.4293], ["C", 0.3333, 0.5, 0.4293], ["C", 0.5, 0.8333, 0.4293], ["C", 0.5, 0.3333, 0.4293], ["C", 0.6667, 0.6667, 0.4293], ["C", 0.8333, 0.0, 0.4293], ["C", 0.6667, 0.1667, 0.4293], ["C", 0.8333, 0.5, 0.4293], ["C", 0.0, 0.8333, 0.4293], ["C", 0.0, 0.3333, 0.4293], ["Si", 0.1667, 0.6667, 0.3921], ["Si", 0.3333, 0.0, 0.3921], ["Si", 0.1667, 0.1667, 0.3921], ["Si", 0.3333, 0.5, 0.3921], ["Si", 0.5, 0.8333, 0.3921], ["Si", 0.5, 0.3333, 0.3921], ["Si", 0.6667, 0.6667, 0.3921], ["Si", 0.8333, 0.0, 0.3921], ["Si", 0.6667, 0.1667, 0.3921], ["Si", 0.8333, 0.5, 0.3921], ["Si", 0.0, 0.8333, 0.3921], ["Si", 0.0, 0.3333, 0.3921], ["C", 1.0, 0.5, 0.3797], ["C", 0.1667, 0.8333, 0.3797], ["C", 0.0, 0.0, 0.3797], ["C", 0.1667, 0.3333, 0.3797], ["C", 0.3333, 0.6667, 0.3797], ["C", 0.3333, 0.1667, 0.3797], ["C", 0.5, 0.5, 0.3797], ["C", 0.6667, 0.8333, 0.3797], ["C", 0.5, 1.0, 0.3797], ["C", 0.6667, 0.3333, 0.3797], ["C", 0.8333, 0.6667, 0.3797], ["C", 0.8333, 0.1667, 0.3797], ["Si", 1.0, 0.5, 0.3423], ["Si", 0.1667, 0.8333, 0.3423], ["Si", 0.0, 0.0, 0.3423], ["Si", 0.1667, 0.3333, 0.3423], ["Si", 0.3333, 0.6667, 0.3423], ["Si", 0.3333, 0.1667, 0.3423], ["Si", 0.5, 0.5, 0.3423], ["Si", 0.6667, 0.8333, 0.3423], ["Si", 0.5, 1.0, 0.3423], ["Si", 0.6667, 0.3333, 0.3423], ["Si", 0.8333, 0.6667, 0.3423], ["Si", 0.8333, 0.1667, 0.3423], ["C", 0.1667, 0.6667, 0.3299], ["C", 0.3333, 0.0, 0.3299], ["C", 0.1667, 0.1667, 0.3299], ["C", 0.3333, 0.5, 0.3299], ["C", 0.5, 0.8333, 0.3299], ["C", 0.5, 0.3333, 0.3299], ["C", 0.6667, 0.6667, 0.3299], ["C", 0.8333, 0.0, 0.3299], ["C", 0.6667, 0.1667, 0.3299], ["C", 0.8333, 0.5, 0.3299], ["C", 0.0, 0.8333, 0.3299], ["C", 0.0, 0.3333, 0.3299], ["H", 0.1667, 0.6667, 0.3087], ["H", 0.3333, 0.0, 0.3087], ["H", 0.1667, 0.1667, 0.3087], ["H", 0.3333, 0.5, 0.3087], ["H", 0.5, 0.8333, 0.3087], ["H", 0.5, 0.3333, 0.3087], ["H", 0.6667, 0.6667, 0.3087], ["H", 0.8333, 0.0, 0.3087], ["H", 0.6667, 0.1667, 0.3087], ["H", 0.8333, 0.5, 0.3087], ["H", 0.0, 0.8333, 0.3087], ["H", 0.0, 0.3333, 0.3087], ["Si", 0.9956, 0.5003, 0.0002], ["Si", 0.1676, 0.8369, 0.9988], ["Si", 0.9957, 0.0007, 0.001], ["Si", 0.1714, 0.3385, 0.9986], ["Si", 0.3341, 0.6664, 0.0002], ["Si", 0.3323, 0.1664, 0.9995], ["Si", 0.4967, 0.5008, 0.9997], ["Si", 0.6675, 0.8363, 0.0016], ["Si", 0.4947, 0.0004, 0.9989], ["Si", 0.6667, 0.3359, 0.0013], ["Si", 0.8314, 0.6652, 0.0015], ["Si", 0.8325, 0.1633, 0.0005], ["C", 0.1649, 0.6672, 0.011], ["C", 0.3316, 0.0007, 0.0129], ["C", 0.1655, 0.1677, 0.0114], ["C", 0.3332, 0.5016, 0.0135], ["C", 0.4993, 0.8358, 0.0119], ["C", 0.499, 0.334, 0.0119], ["C", 0.6657, 0.6673, 0.0122], ["C", 0.8325, 0.0009, 0.0145], ["C", 0.6656, 0.1667, 0.0112], ["C", 0.8324, 0.5005, 0.0141], ["C", 0.9991, 0.8339, 0.0116], ["C", 0.9994, 0.3341, 0.0109], ["Si", 0.1663, 0.6667, 0.0492], ["Si", 0.3329, 0.9999, 0.0496], ["Si", 0.1667, 0.167, 0.0492], ["Si", 0.3332, 0.5, 0.0499], ["Si", 0.4997, 0.8339, 0.0495], ["Si", 0.4994, 0.3332, 0.0495], ["Si", 0.6661, 0.6665, 0.0497], ["Si", 0.8333, 0.0003, 0.0506], ["Si", 0.6661, 0.1662, 0.0494], ["Si", 0.8332, 0.5, 0.0505], ["Si", 0.0002, 0.8336, 0.0495], ["Si", 0.0002, 0.3336, 0.0492], ["C", 0.1667, 0.5, 0.0621], ["C", 0.3333, 0.8333, 0.0621], ["C", 0.1667, 1.0, 0.0621], ["C", 0.3333, 0.3333, 0.0621], ["C", 0.5, 0.6667, 0.0621], ["C", 0.5, 0.1667, 0.0621], ["C", 0.6667, 0.5, 0.0621], ["C", 0.8333, 0.8333, 0.0621], ["C", 0.6667, 1.0, 0.0621], ["C", 0.8333, 0.3333, 0.0621], ["C", 0.0, 0.6667, 0.0621], ["C", 0.0, 0.1667, 0.0621], ["Si", 0.1667, 0.5, 0.0995], ["Si", 0.3333, 0.8333, 0.0995], ["Si", 0.1667, 1.0, 0.0995], ["Si", 0.3333, 0.3333, 0.0995], ["Si", 0.5, 0.6667, 0.0995], ["Si", 0.5, 0.1667, 0.0995], ["Si", 0.6667, 0.5, 0.0995], ["Si", 0.8333, 0.8333, 0.0995], ["Si", 0.6667, 1.0, 0.0995], ["Si", 0.8333, 0.3333, 0.0995], ["Si", 0.0, 0.6667, 0.0995], ["Si", 0.0, 0.1667, 0.0995], ["C", 0.1667, 0.6667, 0.1119], ["C", 0.3333, 0.0, 0.1119], ["C", 0.1667, 0.1667, 0.1119], ["C", 0.3333, 0.5, 0.1119], ["C", 0.5, 0.8333, 0.1119], ["C", 0.5, 0.3333, 0.1119], ["C", 0.6667, 0.6667, 0.1119], ["C", 0.8333, 0.0, 0.1119], ["C", 0.6667, 0.1667, 0.1119], ["C", 0.8333, 0.5, 0.1119], ["C", 0.0, 0.8333, 0.1119], ["C", 0.0, 0.3333, 0.1119], ["Si", 0.1667, 0.6667, 0.1492], ["Si", 0.3333, 0.0, 0.1492], ["Si", 0.1667, 0.1667, 0.1492], ["Si", 0.3333, 0.5, 0.1492], ["Si", 0.5, 0.8333, 0.1492], ["Si", 0.5, 0.3333, 0.1492], ["Si", 0.6667, 0.6667, 0.1492], ["Si", 0.8333, 0.0, 0.1492], ["Si", 0.6667, 0.1667, 0.1492], ["Si", 0.8333, 0.5, 0.1492], ["Si", 0.0, 0.8333, 0.1492], ["Si", 0.0, 0.3333, 0.1492], ["C", 1.0, 0.5, 0.1615], ["C", 0.1667, 0.8333, 0.1615], ["C", 0.0, 0.0, 0.1615], ["C", 0.1667, 0.3333, 0.1615], ["C", 0.3333, 0.6667, 0.1615], ["C", 0.3333, 0.1667, 0.1615], ["C", 0.5, 0.5, 0.1615], ["C", 0.6667, 0.8333, 0.1615], ["C", 0.5, 1.0, 0.1615], ["C", 0.6667, 0.3333, 0.1615], ["C", 0.8333, 0.6667, 0.1615], ["C", 0.8333, 0.1667, 0.1615], ["Si", 1.0, 0.5, 0.1989], ["Si", 0.1667, 0.8333, 0.1989], ["Si", 0.0, 0.0, 0.1989], ["Si", 0.1667, 0.3333, 0.1989], ["Si", 0.3333, 0.6667, 0.1989], ["Si", 0.3333, 0.1667, 0.1989], ["Si", 0.5, 0.5, 0.1989], ["Si", 0.6667, 0.8333, 0.1989], ["Si", 0.5, 1.0, 0.1989], ["Si", 0.6667, 0.3333, 0.1989], ["Si", 0.8333, 0.6667, 0.1989], ["Si", 0.8333, 0.1667, 0.1989], ["C", 0.1667, 0.6667, 0.2114], ["C", 0.3333, 0.0, 0.2114], ["C", 0.1667, 0.1667, 0.2114], ["C", 0.3333, 0.5, 0.2114], ["C", 0.5, 0.8333, 0.2114], ["C", 0.5, 0.3333, 0.2114], ["C", 0.6667, 0.6667, 0.2114], ["C", 0.8333, 0.0, 0.2114], ["C", 0.6667, 0.1667, 0.2114], ["C", 0.8333, 0.5, 0.2114], ["C", 0.0, 0.8333, 0.2114], ["C", 0.0, 0.3333, 0.2114], ["H", 0.1667, 0.6667, 0.2325], ["H", 0.3333, 0.0, 0.2325], ["H", 0.1667, 0.1667, 0.2325], ["H", 0.3333, 0.5, 0.2325], ["H", 0.5, 0.8333, 0.2325], ["H", 0.5, 0.3333, 0.2325], ["H", 0.6667, 0.6667, 0.2325], ["H", 0.8333, 0.0, 0.2325], ["H", 0.6667, 0.1667, 0.2325], ["H", 0.8333, 0.5, 0.2325], ["H", 0.0, 0.8333, 0.2325], ["H", 0.0, 0.3333, 0.2325], ["Ti", 0.5157, 0.7747, 0.9002], ["O", 0.0626, 0.6402, 0.9122], ["O", 0.4905, 0.6348, 0.9218], ["O", 0.616, 0.0233, 0.6249], ["P", 0.1882, 0.4299, 0.6355], ["P", 0.8286, 0.0591, 0.8756], ["O", 0.1644, 0.9777, 0.8752], ["O", 0.4756, 0.0025, 0.9667], ["O", 0.3481, 0.8366, 0.6147], ["O", 0.478, 0.4853, 0.5736], ["O", 0.8165, 0.9804, 0.9276], ["O", 0.9728, 0.6096, 0.8638], ["O", 0.3642, 0.5278, 0.6431], ["O", 0.6409, 0.9742, 0.6936], ["P", 0.0464, 0.9667, 0.8949], ["O", 0.1543, 0.5414, 0.8777], ["O", 0.4721, 0.3917, 0.622], ["O", 0.1186, 0.1554, 0.7009], ["O", 0.9784, 0.0077, 0.5717], ["P", 0.8278, 0.9936, 0.956], ["O", 0.195, 0.3606, 0.9672], ["O", 0.9617, 0.5, 0.9673], ["O", 0.8728, 0.156, 0.7177], ["O", 0.9571, 0.3897, 0.7796], ["O", 0.6028, 0.7907, 0.6588], ["O", 0.4036, 0.9208, 0.8625], ["O", 0.5898, 0.5482, 0.6616], ["P", 0.8301, 0.4978, 0.5871], ["O", 0.4268, 0.7211, 0.6983], ["P", 0.8236, 0.5007, 0.9566], ["Ti", 0.4008, 0.7567, 0.8416], ["O", 0.4062, 0.078, 0.6364], ["O", 0.1151, 0.3632, 0.6616], ["O", 0.343, 0.663, 0.968], ["O", 0.4457, 0.6873, 0.8698], ["O", 0.6749, 0.4262, 0.8362], ["P", 0.7944, 0.1114, 0.6899], ["O", 0.9578, 0.0232, 0.8788], ["O", 0.8644, 0.2013, 0.8854], ["O", 0.827, 0.4969, 0.6154], ["O", 0.4728, 0.9689, 0.5732], ["O", 0.6908, 0.3627, 0.9684], ["O", 0.6802, 0.3787, 0.789], ["P", 0.3863, 0.4456, 0.8276], ["P", 0.5148, 0.8316, 0.6795], ["O", 0.0364, 0.9948, 0.6502], ["O", 0.8793, 0.0998, 0.6682], ["P", 0.6586, 0.4747, 0.8072], ["O", 0.3357, 0.1585, 0.9672], ["O", 0.2019, 0.8311, 0.5739], ["O", 0.9988, 0.8442, 0.6083], ["O", 0.2501, 0.3106, 0.8276], ["O", 0.8278, 0.6381, 0.9686], ["O", 0.3384, 0.6966, 0.5734], ["P", 0.8417, 0.9961, 0.5851], ["O", 0.1116, 0.0365, 0.9202], ["Ti", 0.3329, 0.3296, 0.5937], ["Ti", 0.89, 0.6149, 0.8945], ["Ti", 0.1205, 0.1842, 0.67], ["O", 0.9914, 0.8466, 0.8227], ["O", 0.328, 0.7521, 0.9084], ["O", 0.5681, 0.8931, 0.8239], ["O", 0.9731, 0.4446, 0.7197], ["O", 0.9677, 0.5018, 0.5731], ["O", 0.9638, 0.9944, 0.9687], ["O", 0.7846, 0.8831, 0.8065], ["O", 0.8176, 0.0531, 0.8437], ["O", 0.8245, 0.6298, 0.573], ["O", 0.6853, 0.489, 0.8836], ["Ti", 0.3625, 0.0408, 0.8782], ["P", 0.7304, 0.9836, 0.8178], ["O", 0.1494, 0.5184, 0.6194], ["O", 0.7379, 0.2504, 0.7426], ["P", 0.4389, 0.4345, 0.649], ["P", 0.5815, 0.4023, 0.8621], ["O", 0.3962, 0.5912, 0.8236], ["O", 0.3292, 0.1788, 0.574], ["P", 0.3385, 0.8321, 0.5854], ["O", 0.8305, 0.1328, 0.9681], ["O", 0.7968, 0.7602, 0.6409], ["P", 0.473, 0.988, 0.6349], ["O", 0.6968, 0.3592, 0.5731], ["O", 0.6832, 0.9293, 0.8844], ["O", 0.1943, 0.3003, 0.6206], ["O", 0.1778, 0.8529, 0.9666], ["O", 0.487, 0.5043, 0.9679], ["O", 0.6914, 0.8599, 0.9693], ["O", 0.8072, 0.499, 0.9276], ["Ti", 0.346, 0.5228, 0.9483], ["O", 0.9318, 0.7991, 0.8982], ["O", 0.4776, 0.4604, 0.8551], ["Ti", 0.3269, 0.0086, 0.9485], ["P", 0.8349, 0.7815, 0.8238], ["O", 0.1874, 0.3367, 0.5725], ["P", 0.9419, 0.893, 0.6294], ["Ti", 0.7883, 0.2771, 0.7789], ["O", 0.7637, 0.2438, 0.6914], ["P", 0.8502, 0.2996, 0.72], ["O", 0.8327, 0.1302, 0.5749], ["O", 0.8582, 0.9845, 0.6144], ["O", 0.7643, 0.6358, 0.8029], ["O", 0.3484, 0.311, 0.6669], ["O", 0.7549, 0.1002, 0.7985], ["O", 0.7426, 0.7305, 0.8476], ["P", 0.0719, 0.553, 0.8513], ["O", 0.7662, 0.7532, 0.6918], ["O", 0.1998, 0.6813, 0.8368], ["O", 0.1892, 0.4958, 0.9239], ["O", 0.9889, 0.4161, 0.8376], ["P", 0.6962, 0.7166, 0.6663], ["O", 0.4938, 0.2408, 0.8676], ["O", 0.4343, 0.8876, 0.6615], ["P", 0.1834, 0.6072, 0.9063], ["O", 0.3837, 0.0374, 0.9137], ["O", 0.4998, 0.4445, 0.806], ["O", 0.7037, 0.8605, 0.5735]]}, "definitions": "The barrier for holes is the channel's valence edge less the insulator's, and that for electrons is the insulator's conduction edge less the channel's. By our own rule, the glass's valence edge passes over one filled level for every 20 anions, which in oxides usually puts it 0.2 to 0.7 eV under the highest, and with nitrogen can put it further. Its conduction edge passes over up to as many empty levels that are spread over fewer than ten atoms.", "run_times": ["r²SCAN and HSE06 on the channel's crystal (8 atoms): 8 s on 16 vCPUs (Intel Xeon).", "melt, quench and vibrations of the glass with PET-MAD, 6 runs (107 atoms): 1,302 to 2,799 s each on 4 vCPUs (AMD EPYC, Intel Xeon).", "r²SCAN relaxation of the glass in the DFT code, 6 runs (107 atoms): 359 to 962 s each on 16 vCPUs (AMD EPYC).", "levels of the glass in the DFT code, once with HSE06 and twice with dielectric-dependent PBE0, 6 runs (107 atoms): 219 to 554 s each on 16 vCPUs (AMD EPYC, Intel Xeon).", "melt and quench of the insulator on the channel with PET-MAD, 10 runs (284 atoms): 1,293 to 3,192 s each on 16 vCPUs (AMD EPYC).", "r²SCAN relaxation of the stack in the DFT code, 10 runs (380 atoms): 332 to 825 s each on 16 vCPUs (AMD EPYC, Intel Xeon)."]}